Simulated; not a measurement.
{"formula": "C2H5ClCuO4", "space_group": "P2_1/c", "property": "orbital make-up of the electronic states", "method": {"name": "r²SCAN+rVV10, with Löwdin's projections of the states", "program": "our DFT code", "known_error": "In our tests on 61 crystals, our DFT code and VASP agreed within 0.05 eV on a centre and 1 point on a share nine times in ten, but another choice of orbitals often changes a share by 10 to 60% of itself, and typically moves a centre by 0.1 eV, or by 0.3 for an early metal's d and 0.7 for a metal's p."}, "notes": ["Our DFT code projects the states on free atoms' orbitals, made orthogonal by Löwdin's method, and our own script averages over energy, so counts and shares are approximate.", "A shell's centre is the mean energy of the middle 80% of its filled states, over all its element's atoms, and its marks are the means around their 10% and 90% points. Its count includes its share of the bonds, so a formally empty shell has one too.", "What a shell has below the lowest energy that is counted, as in the 2s bands of N, O and F, is left out, so its count can be short.", "Energies are from the valence-band top, and states are counted down to −12 eV. A shell may have gaps between its marks, so its centre is a mean and needn't be a level. Weight in a distant band can pull a mark far out, and the centre too.", "The shares of the highest filled and the lowest empty state are means over any states that are degenerate with them. Those within 0.3 eV can differ, since a flatter band nearby can outweigh that state.", "The rest of the states lies in shells that aren't named, such as most elements' outer s, or in no orbital, as between the atoms. Most metals' empty p shells aren't projected on, so their neighbours' counts and shares take in part of that weight.", "The remaining notes are on the crystal's structure and ground state.", "r²SCAN binds monovalent Cu in oxides too weakly against divalent Cu and the metal, by about 0.1 eV for each Cu atom in our test against measurement. So it makes Cu₂O unstable against CuO and Cu, though the real one is stable. r²SCAN binds monovalent Cu in halides too weakly against divalent Cu and the metal, by 0.3 to 0.5 eV for each Cu atom in our tests against measurement. So it makes the real CuCl, CuBr and CuI unstable, and halides with less Cu too stable.", "Without a U, the gap in r²SCAN+rVV10 of a compound with moments on an open d shell can be several times too narrow.", "r²SCAN+rVV10 can choose the wrong magnetic order, or give one to a crystal that really has none."], "caution": "The crystal's structure or ground state is in some doubt; see the notes after the results.", "structure": {"cell": {"a": 7.591, "b": 9.827, "c": 7.406, "beta": 110.13}, "sites": [["Cu", "4e", 0.2141, 0.1459, 0.3521], ["H", "4e", 0.019, 0.5617, 0.7133], ["H", "4e", 0.0937, 0.5228, 0.1837], ["H", "4e", 0.2923, 0.7017, -0.0135], ["H", "4e", 0.3708, 0.7712, 0.2201], ["H", "4e", 0.3998, 0.1406, 0.8475], ["C", "4e", 0.4123, 0.7083, 0.1205], ["C", "4e", 0.461, 0.5664, 0.1997], ["O", "4e", 0.0343, 0.0015, 0.3204], ["O", "4e", 0.3397, 0.0012, 0.7406], ["O", "4e", 0.3782, 0.0198, 0.2834], ["O", "4e", 0.4314, 0.2317, 0.9158], ["Cl", "4e", 0.056, 0.2177, 0.9852]], "relaxed_in": "r²SCAN+rVV10", "starting_structure": "a measured one from the Crystallography Open Database"}, "values": {"filled_shells": {"Cu 3d": {"electrons_per_atom": 9.2, "centre_eV": -2.06, "lower_mark_eV": -4.2, "upper_mark_eV": -0.6}, "H 1s": {"electrons_per_atom": 0.5, "centre_eV": -6.36, "lower_mark_eV": -8.8, "upper_mark_eV": -2.4}, "C 2p": {"electrons_per_atom": 2.2, "centre_eV": -5.92, "lower_mark_eV": -8.2, "upper_mark_eV": -2.3}, "O 2p": {"electrons_per_atom": 4.8, "centre_eV": -4.41, "lower_mark_eV": -8.3, "upper_mark_eV": -1.3}, "Cl 3p": {"electrons_per_atom": 5.6, "centre_eV": -2.09, "lower_mark_eV": -3.9, "upper_mark_eV": -0.6}}, "shares_within_0.3_eV_of_the_valence_band_top_percent": {"Cu 3d": 44, "Cl 3p": 28, "O 2p": 23, "C 2p": 1, "the rest": 3}, "shares_within_0.3_eV_of_the_conduction_band_bottom_percent": {"Cu 3d": 63, "O 2p": 21, "Cl 3p": 10, "C 2p": 1, "the rest": 5}, "shares_of_the_highest_filled_state_percent": {"Cu 3d": 52, "Cl 3p": 33, "O 2p": 10, "C 2p": 1, "the rest": 3}, "shares_of_the_lowest_empty_state_percent": {"Cu 3d": 63, "O 2p": 19, "Cl 3p": 11, "C 2p": 1, "H 1s": 1, "the rest": 5}, "other_spins_edge_below_the_valence_band_top_eV": 0.11, "other_spins_edge_above_the_conduction_band_bottom_eV": 3.28, "top_and_bottom_have_opposite_spins": false}, "ground_state": {"method": "r²SCAN+rVV10", "program": "our DFT code", "energy_above_hull_meV_per_atom": 98, "magnetic_order": "ferromagnetic", "kind_of_order_is_decided_in_this_method": false}, "notes_on_the_results": {"notes": ["The remaining notes are on the crystal's structure and ground state.", "The magnetic order is undecided, since the lowest states are too close to rank with confidence."]}, "run_times": {"this_property": ["Our DFT code, r²SCAN+rVV10 single point with density of states (52 atoms, 48 k-points, 384-point k-mesh for the density of states, spin-polarised): 2.4 min on 16 vCPUs (AMD EPYC)."]}}